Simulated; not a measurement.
{"formula": "Ga2GeO5", "space_group": "Cmcm", "property": "point defect", "of": {"defect": "Ga vacancy"}, "method": {"name": "HSE06 supercell at one k-point, with the atoms held where r²SCAN left them after a search in PBEsol, and corrected for its size", "program": "VASP 6.6.1, with our DFT code for the band gap and the permittivities, and pydefect 0.10.1 for the correction", "known_error": "This sort of defect wasn't checked systematically, but donors' levels deeper than 0.1 eV were 0.3 eV from measured ones on average, and anion vacancies' 0.5 eV; it binds localised holes less deeply than our study in r²SCAN, by up to 2 eV in the widest gaps."}, "notes": ["Charges from +3 to −3 were calculated, in a supercell of 80 atoms whose images lie 9.6 Å apart. There, at one mean-value k-point, away from Γ, VASP relaxed 63 defect structures with PBEsol, and then, with r²SCAN, the best at each charge that the defect held. A relaxation stops, often at its first step in the second functional, once it is predicted to gain under 4 meV more in the first or 8 meV in the second, and that gain is counted. One that runs out of steps may have up to 50 meV left. The size correction (after Kumagai and Oba) uses a static permittivity of 10 to 36 by axis.", "At a charge of −1 or above, the vacancy's holes can bond the anions around it in many ways. So further starting structures brought those anions together, or moved one towards the empty site. The most promising new structures, if any, were also relaxed in r²SCAN, and count where it finds them clearly lower. A still lower one isn't ruled out.", "Only the nearest neighbours are listed, so longer bonds may be left out.", "The remaining notes are on the crystal's structure and ground state.", "The gap in r²SCAN is typically 20 to 30% too narrow, by our tests."], "caution": "Some of these results are doubtful; see the notes after them.", "structure": {"cell": {"a": 3.65, "b": 9.767, "c": 9.594}, "sites": [["Ga", "8f", 0, 0.133, 0.0678], ["Ge", "4c", 0, 0.8149, 0.25], ["O", "4c", 0, 0.2566, 0.25], ["O", "8f", 0, 0.0549, 0.6157], ["O", "8f", 0, 0.3112, 0.589]], "relaxed_in": "r²SCAN", "starting_structure": "a calculated one from the Alexandria database"}, "values": {"host_band_gap_eV": 4.55, "stable_charges": null, "transition_levels": [{"charges": "+3/0", "above_valence_band_eV": 1.6, "below_conduction_band_eV": 2.95}, {"charges": "0/-3", "above_valence_band_eV": null, "below_conduction_band_eV": null}]}, "ground_state": {"method": "r²SCAN", "program": "our DFT code", "energy_above_hull_meV_per_atom": 56, "magnetic_order": "none"}, "notes_on_the_results": {"notes": ["VASP then ran HSE06 on seven of the defect's structures and on the perfect cell, with the atoms held. Those are the states that were stable in r²SCAN or might become so, and the hybrid hasn't tested any other charge. The valence-band top is the perfect cell's highest level, moved by r²SCAN's step from its k-point to the true top, and the gap of 4.5 eV is HSE06's by our DFT code.", "The study in r²SCAN has these doubts. The closed shell at a charge of −1 came out unstable beside a stable open one, from whose structure it wasn't started. So a lower form or spin of it may have been missed, and its energy and levels aren't settled. That charge may be the lowest in mid-gap, so the energy there isn't settled. With the Fermi level at the valence-band top, Ge on Ga's site and a distant vacancy of Ge together cost 1.7 eV less, so there this vacancy may turn into such a pair. By this method a hole also traps itself in the perfect crystal, by 0.74 eV, so no more than the rest of its depth binds it to the defect. The hybrid ran only on its structures, so a level beside a charge of −1 isn't settled here either.", "As the Fermi level rises through the gap, the defect's charge seems to go from +3 to 0, then −3. (+3/0) lies 1.60 eV above the valence-band top and 2.95 eV below the conduction-band bottom. It takes more than one electron at once (negative U), and there the charge +2 lies 0.41 eV higher and +1 lies 0.17 eV higher. (0/−3) isn't settled, and came out 2.17 eV above the valence-band top and 2.38 eV below the conduction-band bottom. It takes more than one electron at once (negative U), and there the charge −1 lies 0.24 eV higher and −2 lies 0.02 eV higher.", "Counting from the valence-band top, the study from r²SCAN's energies, in the same gap, has (+3/0) at 1.53 eV; (0/−2) unsettled at 1.77 eV; (−2/−3) at 2.77 eV. That study's energy at a charge of −2 isn't plain r²SCAN's, whose self-interaction tends to spread a carrier. The trapped hole's energy is taken from its orbital, as calculated in the same structure without that carrier. Not all of that study's levels are settled.", "At a charge of −3, its 6 nearest O (at first 1.89 to 2.30 Å away) move by up to 0.3 Å outwards. At a charge of 0, with one unpaired electron and 95% of the atoms' spin on two O, one O atom nearby moves 1.2 Å, and then has 1 O at 1.33 Å. At a charge of +3, one O atom nearby moves 1.9 Å, into the empty site, and then has 2 O at 1.40 to 1.48 Å, while one other O atom moves 1.4 Å, and 4 atoms have between them formed 3 O–O bonds of 1.40 to 1.48 Å.", "At a charge of +2, HSE06 leaves a force of 2.3 eV/Å, net of any in the perfect cell, on an atom of a localised state that misses being stable by 0.41 eV, so that state might gain up to some tenths of an eV by relaxing. With self-interaction taken out, the study in r²SCAN traps a hole 2.77 eV from the valence-band top, at a charge of −2. Methods can differ by half an eV or more on such a carrier, even on one structure.", "HSE06 often makes so wide a gap too narrow, by a few tenths of an eV or, in the widest, by over 2 eV, so levels may lie further from one edge or both than is given, and one just inside the true gap may be missed."]}, "run_times": {"this_property": ["Our DFT code, r²SCAN single point (16 atoms, 81 k-points): 7 s on 4 vCPUs (AMD EPYC).", "Our DFT code, HSE06 single point with band energies (16 atoms, 30 k-points, bands at 3 k-points): 43 s on 16 vCPUs (AMD EPYC).", "Our DFT code, r²SCAN single point with band energies (16 atoms, 108 k-points, bands at 4 k-points): 9 s on 4 vCPUs (AMD EPYC).", "Our DFT code, r²SCAN DFPT Γ-point phonons, permittivity and Born charges with their ground state (16 atoms, 81 k-points, further k-points of its own for the field's response): 37 s on 16 vCPUs (AMD EPYC).", "pydefect, finite-size charge corrections, 82 runs: 2 to 5 s each on 4 vCPUs, summing to 3.6 min.", "Its runs, timed or not, include those on the perfect crystal, and the semilocal search for the defect's structures."]}}